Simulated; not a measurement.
{"formula": "AlP", "space_group": "F-43m", "property": "the optical frequencies, with the atoms that move in each", "method": {"name": "lattice dynamics at Γ, starting from the crystal as relaxed in r²SCAN0", "program": "our DFT code", "run_in": "r²SCAN0", "as_run": ["Our DFT code calculated the vibrations at Γ by perturbation theory in r²SCAN0, for the relaxed crystal."], "in_general": "The harmonic frequencies at the zone centre of the primitive cell are calculated in the ground state's own method and magnetic order, for a metal or an insulator. They leave out the longitudinal shift, anharmonicity and the rest of the zone, so they can't show that a crystal is stable. Against 15 or more crystals' measurements, r²SCAN's and HSE06's highest frequency was typically 2 or 3% off, more if soft. Our DFT code gives the force constants, or VASP the forces on displaced atoms, from which our own scripts take them. The scripts impose the crystal's symmetry and the acoustic sum rule, and find the modes."}, "notes": ["Our DFT code calculated the vibrations at Γ by perturbation theory in r²SCAN0, for the relaxed crystal."], "structure": {"cell": {"a": 5.463}, "sites": [["Al", "4a", 0, 0, 0], ["P", "4c", 0.25, 0.25, 0.25]], "relaxed_in": "r²SCAN0", "starting_structure": "a measured one from the Crystallography Open Database"}, "values": {"lowest_optical_vibration_at_Γ_in_cm⁻¹": 449, "highest_vibration_at_Γ_without_the_longitudinal_shift_in_cm⁻¹": 449}, "notes_on_the_results": {"notes": ["Optical vibrations at Γ in cm⁻¹: 449 (×3). Its kinetic energy is 53% Al and 47% P. In a polar crystal these are the transverse frequencies.", "Each element's frequency in cm⁻¹, if one of its atoms moved in every primitive cell, all in step, with the other atoms held, as a root mean square over sites and directions: Al 329 and P 307. That leaves out the forces between an atom and its own copies, the nearest 3.9 Å away, so an atom that moved alone could be far faster. The root mean square of all the frequencies at Γ, with the three acoustic ones as zero, is 318 cm⁻¹."]}, "run_times": {"this_calculation": ["Our DFT code, r²SCAN0 DFPT Γ-point phonons with their ground state (2 atoms, 6×6×6 k-mesh): 14 s on 16 vCPUs (Intel Xeon)."]}}